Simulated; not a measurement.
{"formula": "V2RuGa", "space_group": "F-43m", "property": "plasma frequency and Fermi velocity", "method": {"name": "r²SCAN", "program": "The DFT code and BoltzTraP2 26.3.1", "known_error": "In our tests on 28 metals, its plasma frequencies missed the measured ones by 13% in the median and were mostly too high, most of all in the magnets Fe and FeSn, at 1.7 and 2.6 times the measured."}, "notes": ["BoltzTraP2 interpolated the bands from 145 irreducible k-points. The sums over the Fermi surface are at 300 K, without spin–orbit coupling. The plasma frequency is Drude's, unscreened. All electrons are taken to have one mean free path λ, which isn't calculated. Correlations that make electrons heavier are left out.", "These are the figures of the magnetic order that is given, and can change much with that order.", "The remaining notes are on the crystal's structure and ground state.", "r²SCAN can give a metal moments that are too large, or that the real one lacks, and can choose the wrong order.", "r²SCAN's large moments on V made several metals' volumes over 5% too large in our tests."], "structure": {"cell": {"a": 6.029}, "sites": [["V", "4a", 0, 0, 0], ["V", "4c", 0.25, 0.25, 0.25], ["Ru", "4b", 0.5, 0.5, 0.5], ["Ga", "4d", 0.75, 0.75, 0.75]], "relaxed_in": "r²SCAN", "starting_structure": "a calculated one from the Open Quantum Materials Database"}, "values": {"plasma_frequency_eV": 2.65, "rms_fermi_velocity_1e5_m_per_s": 3.39, "resistivity_times_mean_free_path_1e-16_ohm_m2": 24.6, "spin_polarisation_of_current_percent": -9}, "ground_state": {"method": "r²SCAN", "program": "dft", "energy_above_hull_meV_per_atom": 13, "magnetic_order": "ferromagnetic"}, "notes_on_the_results": {"notes": ["The mean plasma frequency is 1.79 eV for the majority spin and 1.96 eV for the minority spin, which add in squares. In these sums the two spins have 0.11 and 0.21 states per eV and atom, with root-mean-square velocities of 3.91 and 3.09 × 10⁵ m/s. With one relaxation time, the current's spin polarisation is 9%, in favour of the minority spin."]}, "run_times": {"this_property": ["r²SCAN single point with band energies, 3 runs (4 atoms, 16×16×16 k-mesh, spin-polarised): from 13 s (bands at 145 k-points) to 46 s (bands at 320 k-points) on 4 vCPUs, summing to 86 s.", "BoltzTraP2, band interpolation and Boltzmann transport, 2 runs (4 atoms, 6 bands): 6 s (56 irreducible k-points) and 6 s (145 irreducible k-points) on 4 vCPUs (Intel Xeon).", "Together these used 6.5 vCPU-minutes."]}}